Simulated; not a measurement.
{"formula": "In4SbAs3", "space_group": "P-43m", "property": "core-level shift in X-ray photoemission", "of": {"line": "As 3d", "reference": "arsenic, in space group 166"}, "method": {"name": "r²SCAN without spin–orbit coupling, with a core electron taken out of one atom in a supercell of 32 atoms, and the valence electrons relaxed (ΔSCF). Our own script subtracts the reference crystal's result", "program": "VASP 6.6.1", "known_error": "In our tests on 43 lines of metals it missed the measured shifts by 0.3 eV on average, and Pd's and Pt's in intermetallics were about 0.6 too high."}, "notes": ["A positive shift is a higher binding energy than the reference's. The initial-state part is from the level's depth in the ground state, and the screening part is positive where the hole is screened less well than in the reference. Satellites, vibrations and surfaces are left out.", "The level's depth is from the crystal's own cell, and the screening part from two runs of the supercell with the same settings, with the hole and without. There the hole's atom is a species of its own, and the others may have softer PAW files.", "The reference was calculated at its measured structure."], "caution": "Some of these results are doubtful; see the notes after them.", "values": {"binding_energy_from_the_fermi_level_eV": 40.19, "binding_energy_shift_eV": -1.51, "initial_state_part_eV": -1.45, "screening_part_eV": -0.06, "counted_from": "the Fermi level", "reference_counted_from": "the Fermi level"}, "structure": {"cell": {"a": 6.195}, "sites": [["In", "4e", 0.2582, 0.2582, 0.2582], ["Sb", "1a", 0, 0, 0], ["As", "3c", 0, 0.5, 0.5]], "relaxed_in": "r²SCAN+rVV10", "starting_structure": "an ordered model of a disordered alloy, made by putting other elements into a structure from the Materials Project or the Crystallography Open Database and relaxing it with the learned potential PET-OMat"}, "ground_state": {"method": "r²SCAN+rVV10", "program": "our DFT code", "energy_above_hull_meV_per_atom": 18, "magnetic_order": "none"}, "notes_on_the_results": {"notes": ["The crystal has too few states at the Fermi level to take the hole's electron, so the supercell is left charged, with no correction for that. The energies may be too low by 0.1 to 0.3 eV.", "In the supercell of the reference, arsenic, the hole raises the Fermi level by 0.2 eV, so these energies may all be too low by up to that much.", "The remaining notes are on the crystal's structure and ground state.", "The ground state's bands, in r²SCAN+rVV10, touch or overlap only slightly, and that functional can close a real gap."]}, "run_times": {"this_property": ["VASP, r²SCAN ground state with its core levels, 2 runs: 33 s (2 atoms, 5,488 k-points) and 48 s (8 atoms, 500 k-points) on 16 vCPUs (AMD EPYC).", "VASP, r²SCAN ΔSCF core-level binding energy from a ground state and a core-hole run, 3 runs (32 atoms): from 2.4 min to 3.8 min (both of those: 3×3×3 k-mesh) on 16 vCPUs, summing to 8.7 min.", "Together these used 2.7 vCPU-hours.", "Its runs, timed or not, include those on its reference."]}}